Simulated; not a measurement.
{"formula": "BaTiO3", "space_group": "P4mm", "property": "core-level shift in X-ray photoemission", "of": {"line": "Ba 3d", "reference": "barium, in space group 229"}, "method": {"name": "r²SCAN without spin–orbit coupling, with a core electron taken out of one atom in a supercell of 80 atoms, and the valence electrons relaxed (ΔSCF). Our own script subtracts the reference crystal's result", "program": "VASP 6.6.1, with our DFT code and pydefect 0.10.1 for a charged supercell's images", "known_error": "In our tests on 16 lines of oxides with a gap, 11 shifts were 0.4 to 1.5 eV above the measured ones, by 1.1 on average, and the others, which were Ti's and those of the narrow-gap Bi₂O₂Se, were up to 0.8 below them."}, "notes": ["The hole leaves the supercell charged. The screening part includes a correction of +0.38 eV for its periodic images, with the electrons' permittivity of 5.0 to 5.7 that our DFT code gives in r²SCAN.", "Counted from the valence band's top, as the known error's measurements of such crystals are too, a shift tells as much of that top as of the atom's charge. Counted from the Fermi level, as most spectra are, the line would lie higher by up to that top's real distance from the conduction band. The top is r²SCAN's, whose error differs between kinds of state, so a small shift between two crystals with unlike tops may be the functional's.", "A positive shift is a higher binding energy than the reference's. The initial-state part is from the level's depth in the ground state, and the screening part is positive where the hole is screened less well than in the reference. Satellites, vibrations and surfaces are left out.", "The level's depth is from the crystal's own cell, and the screening part from two runs of the supercell with the same settings, with the hole and without. There the hole's atom is a species of its own, and the others may have softer PAW files.", "The reference was calculated at its measured structure.", "The remaining notes are on the crystal's structure and ground state.", "The gap in r²SCAN is typically 20 to 30% too narrow, by our tests."], "values": {"binding_energy_from_the_valence_band_top_eV": 777.39, "binding_energy_shift_eV": -3.11, "initial_state_part_eV": -4.85, "screening_part_eV": 1.74, "counted_from": "the valence band's top", "reference_counted_from": "the Fermi level"}, "structure": {"cell": {"a": 3.972, "c": 4.113}, "sites": [["Ba", "1a", 0, 0, 0], ["Ti", "1b", 0.5, 0.5, 0.4819], ["O", "1b", 0.5, 0.5, 0.0391], ["O", "2c", 0.5, 0, 0.5222]], "relaxed_in": "r²SCAN", "starting_structure": "a measured one from the Crystallography Open Database"}, "ground_state": {"method": "r²SCAN", "program": "our DFT code", "energy_above_hull_meV_per_atom": 0, "magnetic_order": "none"}, "run_times": {"this_property": ["Our DFT code, r²SCAN DFPT permittivity and Born charges with their ground state (5 atoms, 250 k-points, 250-point k-mesh for the density and further k-points of its own for the field's response): 17 s on 4 vCPUs (Intel Xeon).", "pydefect, image-charge correction: 3 s on 4 vCPUs (AMD EPYC).", "Its runs, timed or not, include those on its reference."]}}